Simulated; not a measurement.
{"formula": "Tl2IBr", "space_group": "P4/mmm", "property": "electric field gradients and quadrupole couplings", "method": {"name": "r²SCAN+rVV10", "program": "dft", "known_error": "In our tests on 74 crystals, 83 quadrupole couplings of various elements lay typically 10% from the measured ones, and within 25% four times in five, though small ones can be far off."}, "notes": ["The gradients are for atoms at rest. Vzz is the tensor's principal value of largest size. A coupling is the size of eQVzz/h, for the isotope's tabulated quadrupole moment Q (Stone, IAEA, INDC(NDS)-0833, 2021). A site's number counts its element's sites in the structure's order.", "Spin–orbit coupling is left out, which can move the gradients at and beside Tl and I. In our tests it moved some heavy elements' by next to nothing, and Bi's in Bi₂Se₃ by over half.", "We haven't compared a gradient at Tl1 and Tl2 with measurement, so the known error doesn't cover it.", "The remaining notes are on the crystal's structure and ground state.", "Without spin–orbit coupling, the gap in r²SCAN+rVV10 of a halide of Tl or Pb is typically about 10% too narrow.", "With spin–orbit coupling a gap in r²SCAN+rVV10 is usually too narrow, so it needn't be nearer the real one than the gap without."], "caution": "The crystal's structure or ground state is in some doubt; see the notes after the results.", "values": {"sites": {"Tl1": {"Vzz_1e21_V_per_m2": -7.41, "asymmetry": 0.0}, "Tl2": {"Vzz_1e21_V_per_m2": 7.69, "asymmetry": 0.0}, "I": {"Vzz_1e21_V_per_m2": -0.178, "asymmetry": 0.0, "isotope": "127I", "quadrupole_coupling_size_MHz": 2.97, "highest_NQR_line_MHz": 0.89}, "Br": {"Vzz_1e21_V_per_m2": 0.083, "asymmetry": 0.0, "Vzz_axis": "along c (towards a neighbouring Tl)", "isotope": "79Br", "quadrupole_coupling_size_MHz": 0.619, "highest_NQR_line_MHz": 0.31}}}, "structure": {"cell": {"a": 4.806, "c": 6.802}, "sites": [["Tl", "1a", 0, 0, 0], ["Tl", "1d", 0.5, 0.5, 0.5], ["I", "1b", 0, 0, 0.5], ["Br", "1c", 0.5, 0.5, 0]], "relaxed_in": "r²SCAN+rVV10", "starting_structure": "a calculated one from the Open Quantum Materials Database"}, "ground_state": {"method": "r²SCAN+rVV10", "program": "dft", "energy_above_hull_meV_per_atom": 46, "magnetic_order": "none"}, "notes_on_the_results": {"notes": ["By Löwdin's projections, Br's p orbital along the axis of Vzz holds 1.80 electrons, and the two across it 1.80 each on average. These counts move charge from anions to cations, so they compare only between sites with like neighbours, and to about 0.03 electron. In our tests an imbalance of under 0.2 electron followed the gradient poorly.", "The remaining notes are on the crystal's structure and ground state.", "Another structure of this formula, one from Alexandria in space group R-3m, lies 18 meV per atom below the crystal."]}, "run_times": {"this_property": ["r²SCAN+rVV10 single point with electric field gradients (4 atoms, 256 k-points): 12 s on 4 vCPUs (Intel Xeon).", "r²SCAN+rVV10 single point (4 atoms, 256 k-points): 12 s on 4 vCPUs (Intel Xeon).", "Together these used 96 vCPU-seconds."]}}